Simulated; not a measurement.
{"formula": "CoPdO2", "space_group": "R-3m", "property": "Bader charges", "method": {"name": "r²SCAN+U (U = 2.3 eV on Co), with Bader's analysis of the density", "program": "our DFT code", "known_error": "In our tests on over 100 crystals, our DFT code's and VASP's mean charges of an element differed by 0.01 e in the median, and by about 0.3 e at most, in perchlorates, where our DFT code's match a calculation with all the electrons."}, "notes": ["A Bader charge is not an oxidation state: in a salt it's usually smaller, and in an alloy it also counts how the atoms share the space.", "Our own script averages the atoms' charges, and gives any maximum of the density on a bond between two like atoms of a non-metal or metalloid to those atoms.", "Electrons between the atoms, as in an electride, count as an atom's unless the density has a maximum there."], "caution": "The crystal's structure or ground state is in some doubt; see the notes after the results.", "values": {"mean_charges_e": {"Co": 1.51, "Pd": 0.49, "O": -1.0}, "mean_basin_volumes_Å3": {"Co": 7.0, "Pd": 15.7, "O": 9.2}}, "structure": {"cell": {"a": 2.829, "c": 17.763}, "sites": [["Co", "3a", 0, 0, 0], ["Pd", "3b", 0, 0, 0.5], ["O", "6c", 0, 0, 0.3877]], "relaxed_in": "r²SCAN+U (U = 2.3 eV on Co)", "starting_structure": "a calculated one from the Materials Project"}, "ground_state": {"method": "r²SCAN+U", "program": "our DFT code", "energy_above_hull_meV_per_atom": 0, "magnetic_order": "none"}, "notes_on_the_results": {"notes": ["The remaining notes are on the crystal's structure and ground state.", "The crystal comes out as a metal with its U, which suits insulators: a U favours moments, and an order of charges or orbitals that would open a gap can be missed."]}, "run_times": {"this_property": ["Our DFT code, r²SCAN+U single point with Bader charges (4 atoms, 5,776 k-points): 23 s on 4 vCPUs (AMD EPYC)."]}}